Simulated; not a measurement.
{"formula": "Hf8CN4", "space_group": "R-3m", "property": "electric field gradients and quadrupole couplings", "method": {"name": "r²SCAN", "program": "dft", "known_error": "In our tests on 74 crystals, 83 quadrupole couplings of various elements lay typically 10% from the measured ones, and within 25% four times in five, though small ones can be far off."}, "notes": ["The gradients are for atoms at rest. Vzz is the tensor's principal value of largest size. A coupling is the size of eQVzz/h, for the isotope's tabulated quadrupole moment Q (Stone, IAEA, INDC(NDS)-0833, 2021). A site's number counts its element's sites in the structure's order.", "Spin–orbit coupling is left out, which can move the gradients at and beside Hf. In our tests it moved some heavy elements' by next to nothing, and Bi's in Bi₂Se₃ by over half."], "caution": "Some of these results are doubtful; see the notes after them.", "structure": {"cell": {"a": 6.413, "c": 15.784}, "sites": [["Hf", "6c", 0, 0, 0.2458], ["Hf", "18h", 0.1652, 0.8348, 0.0851], ["C", "3a", 0, 0, 0], ["N", "3b", 0, 0, 0.5], ["N", "9d", 0.5, 0, 0.5]], "relaxed_in": "r²SCAN", "starting_structure": "a calculated one from the Alexandria database"}, "values": {"sites": {"Hf1": {"Vzz_1e21_V_per_m2": -4.74, "asymmetry": 0.0, "isotope": "177Hf", "quadrupole_coupling_size_MHz": 386, "highest_NQR_line_MHz": 82.7}, "Hf2": {"Vzz_1e21_V_per_m2": -17.1, "asymmetry": 0.27, "isotope": "177Hf", "quadrupole_coupling_size_MHz": 1392, "highest_NQR_line_MHz": 296}, "C": {"Vzz_1e21_V_per_m2": -0.68, "asymmetry": 0.0}, "N1": {"Vzz_1e21_V_per_m2": 0.14, "asymmetry": 0.0, "Vzz_axis": "along c", "isotope": "14N", "quadrupole_coupling_size_MHz": 0.069, "highest_NQR_line_MHz": 0.052}, "N2": {"Vzz_1e21_V_per_m2": -0.5, "asymmetry": 0.73, "Vzz_axis": "at 49° to its shortest bond (to Hf)", "isotope": "14N", "quadrupole_coupling_size_MHz": 0.247, "highest_NQR_line_MHz": 0.231}}}, "ground_state": {"method": "r²SCAN", "program": "dft", "energy_above_hull_meV_per_atom": 59, "magnetic_order": "none"}, "notes_on_the_results": {"notes": ["By Löwdin's projections, N1's p orbital along the axis of Vzz holds 1.39 electrons, and the two across it 1.41 each on average; N2's p orbital along the axis of Vzz holds 1.41 electrons, and the two across it 1.38 each on average. These counts move charge from anions to cations, so they compare only between sites with like neighbours, and to about 0.03 electron. In our tests an imbalance of under 0.2 electron followed the gradient poorly.", "At Hf1, Hf2 and C, a coarser mesh of k-points may change the gradient by up to a quarter, or by 0.04 × 10²¹ V/m² where it is small."]}, "run_times": {"this_property": ["r²SCAN single point with electric field gradients (13 atoms, 1,024 k-points): 17 s on 16 vCPUs (AMD EPYC).", "r²SCAN single point with electric field gradients (13 atoms, 8×8×8 k-mesh): 32 s on 4 vCPUs (AMD EPYC).", "r²SCAN single point (13 atoms, 8×8×8 k-mesh): 46 s on 4 vCPUs (AMD EPYC).", "Together these used 9.7 vCPU-minutes."]}}